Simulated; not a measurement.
{"material": "amorphous Hf₀.₆Sc₀.₄O₁.₈ on Si", "family": "amorphous insulators on silicon, germanium and other cubic channels", "design": {"channel": "Si", "host": "Hf", "guest": "Sc", "share": 0.4, "nitrogen": 0}, "what": "one cell of amorphous Hf₀.₆Sc₀.₄O₁.₈", "formula": "Hf21Sc14O63", "method": "Quenched from the melt with the learned potential PET-MAD, which also gave the vibrations, and relaxed with its cell in r²SCAN (our DFT code). The gap with vibrations is from one snapshot, so its difference from the gap at rest is noisy. A gap is at Γ. It passes over one filled level for every 20 anions, and up to as many empty ones that are spread over fewer than ten atoms. The optical permittivity is from r²SCAN in VASP.", "check_against_measurements": {"summary": "This method failed its check, against internal photoemission from one group on 12 channels and photoemission from seven groups on silicon. Between channels, a change in the insulator's conduction edge over the channel's valence edge was 0.68 eV off (root mean square), where 0.5 was allowed and predicting no change gives 0.70. A change of insulator was 0.69 eV off for electrons, against 0.64, and 0.87 for holes, against 0.92. Without silica, both were about twice as far off as predicting no change. Against internal photoemission, the conduction edges of insulators other than silica lay 0.5 eV too low on silicon, on average, and 0.5 eV too high on germanium. Barriers for holes were 0.7 eV too high on average, and Al₂O₃'s and HfO₂'s on silicon 0.9 to 2.3 eV too high. Nine of the alloy channels weren't compared, SiGe among them. The channel's gap, which the barrier for electrons subtracts, is unchecked, as are the density, the permittivity and the bonds.", "properties": {}}, "caveats": ["By our own rule, a cell is partly crystallised if its cations' strongest Bragg peak is over half a perfect crystal's. Glassy ones have 0.15 to 0.4 of it, and some lie between.", "The hybrid's gaps of these glasses can miss those of real films by about 2 eV either way. Silica's is 9.9 eV against a measured 8.9 (Afanas'ev and Stesmans, 2000)."], "quench_ps": 13.8, "partly_crystallised": false, "density_g_cm3": 6.72, "optical_permittivity_zz": 3.968, "gap_ev": {"r2scan": 4.154, "hse06": 5.29, "dielectric_dependent_pbe0": 6.071, "dielectric_dependent_pbe0_with_vibrations": 5.934}, "cations": {"Hf": {"anions_around": 6.0, "median_bond_angstrom": 2.08}, "Sc": {"anions_around": 5.857, "median_bond_angstrom": 2.107}}, "largest_force_left_ev_angstrom": 0.051, "structure_from_learned_potential": {"lattice_angstrom": [[11.066, 0.0, 0.0], [0.0, 11.066, 0.0], [0.0, 0.0, 11.066]], "sites_fractional": [["O", 0.1188, 0.6738, 0.8584], ["O", 0.0705, 0.9866, 0.1125], ["O", 0.2339, 0.7872, 0.0363], ["O", 0.4917, 0.9497, 0.6868], ["Hf", 0.3851, 0.3743, 0.3475], ["Sc", 0.5991, 0.3314, 0.7978], ["O", 0.796, 0.8309, 0.1787], ["Hf", 0.411, 0.0407, 0.3083], ["Hf", 0.7917, 0.4119, 0.2035], ["O", 0.4128, 0.9542, 0.932], ["O", 0.97, 0.2089, 0.8405], ["Hf", 0.9566, 0.3943, 0.7487], ["O", 0.0261, 0.1776, 0.3744], ["O", 0.9634, 0.4992, 0.299], ["O", 0.9627, 0.9488, 0.8859], ["Hf", 0.088, 0.0727, 0.7678], ["O", 0.1895, 0.1931, 0.6688], ["O", 0.7149, 0.6895, 0.768], ["Hf", 0.2731, 0.6468, 0.149], ["Sc", 0.7608, 0.6959, 0.5868], ["O", 0.209, 0.679, 0.3043], ["O", 0.4452, 0.7207, 0.8455], ["Sc", 0.7394, 0.5882, 0.9303], ["O", 0.369, 0.4878, 0.1916], ["Sc", 0.8135, 0.1559, 0.6998], ["Hf", 0.7348, 0.0011, 0.2131], ["Sc", 0.578, 0.0443, 0.8494], ["O", 0.1563, 0.1151, 0.9384], ["Hf", 0.0843, 0.3865, 0.2032], ["O", 0.979, 0.5609, 0.6762], ["O", 0.5828, 0.706, 0.5598], ["O", 0.7556, 0.1559, 0.5298], ["O", 0.2931, 0.0052, 0.1777], ["Hf", 0.8655, 0.674, 0.2543], ["Hf", 0.9362, 0.8775, 0.0554], ["Sc", 0.9303, 0.9228, 0.4943], ["Sc", 0.5433, 0.5726, 0.1951], ["O", 0.1452, 0.4225, 0.7742], ["Hf", 0.3619, 0.8595, 0.7689], ["O", 0.852, 0.0467, 0.083], ["O", 0.789, 0.3309, 0.7367], ["Sc", 0.4873, 0.855, 0.5247], ["Sc", 0.5181, 0.786, 0.0017], ["Hf", 0.2423, 0.9623, 0.0093], ["Hf", 0.7999, 0.8571, 0.8154], ["O", 0.3667, 0.8736, 0.3851], ["O", 0.4379, 0.7195, 0.1582], ["O", 0.4217, 0.2972, 0.8175], ["O", 0.7522, 0.0282, 0.7984], ["O", 0.6216, 0.398, 0.1411], ["O", 0.4976, 0.5162, 0.3778], ["O", 0.0946, 0.9155, 0.4097], ["O", 0.193, 0.3703, 0.3447], ["O", 0.557, 0.0308, 0.1808], ["O", 0.1376, 0.5142, 0.0867], ["Sc", 0.1349, 0.0628, 0.2748], ["Hf", 0.1618, 0.5977, 0.708], ["O", 0.9119, 0.4886, 0.8957], ["O", 0.9729, 0.0568, 0.6258], ["Sc", 0.5265, 0.5938, 0.728], ["O", 0.338, 0.5367, 0.7026], ["O", 0.5981, 0.1925, 0.9594], ["O", 0.7781, 0.359, 0.3767], ["O", 0.0166, 0.3579, 0.5569], ["O", 0.424, 0.2283, 0.2351], ["O", 0.2663, 0.1211, 0.3952], ["O", 0.2024, 0.9331, 0.8037], ["O", 0.0074, 0.7278, 0.1388], ["O", 0.794, 0.531, 0.5339], ["O", 0.6002, 0.4981, 0.8644], ["O", 0.7296, 0.191, 0.2253], ["O", 0.8915, 0.7306, 0.4263], ["O", 0.5401, 0.2935, 0.4335], ["O", 0.653, 0.8849, 0.9309], ["O", 0.8495, 0.5549, 0.1001], ["O", 0.1286, 0.6491, 0.5334], ["Hf", 0.3044, 0.3542, 0.7099], ["Hf", 0.2138, 0.7852, 0.4432], ["O", 0.8342, 0.0038, 0.3606], ["O", 0.3201, 0.7894, 0.6043], ["O", 0.3153, 0.3391, 0.5264], ["O", 0.7135, 0.5731, 0.2902], ["Hf", 0.1523, 0.2482, 0.4921], ["O", 0.6038, 0.1695, 0.7111], ["Hf", 0.9992, 0.1579, 0.027], ["Hf", 0.0112, 0.6094, 0.9867], ["Sc", 0.9727, 0.5331, 0.493], ["Hf", 0.5739, 0.2218, 0.1309], ["O", 0.8393, 0.8518, 0.6356], ["O", 0.8768, 0.7387, 0.9409], ["O", 0.1234, 0.2143, 0.1526], ["O", 0.5705, 0.4387, 0.6355], ["Hf", 0.6405, 0.4509, 0.4691], ["O", 0.9267, 0.3134, 0.12], ["O", 0.6281, 0.6542, 0.0511], ["Sc", 0.5794, 0.1541, 0.5387], ["Sc", 0.8456, 0.1933, 0.3862], ["O", 0.5469, 0.0094, 0.4353]]}, "structure_after_r2scan": {"lattice_angstrom": [[10.751, -0.148, 0.432], [-0.148, 11.07, 0.46], [0.432, 0.46, 11.22]], "sites_fractional": [["O", 0.1221, 0.6839, 0.8413], ["O", 0.0633, 0.9852, 0.1137], ["O", 0.2638, 0.7916, 0.0232], ["O", 0.4753, 0.956, 0.6369], ["Hf", 0.3751, 0.3573, 0.3527], ["Sc", 0.5904, 0.3289, 0.797], ["O", 0.7832, 0.8252, 0.1936], ["Hf", 0.4087, 0.0387, 0.3022], ["Hf", 0.7868, 0.4145, 0.2093], ["O", 0.4246, 0.9652, 0.9141], ["O", 0.9771, 0.2229, 0.8628], ["Hf", 0.9566, 0.4025, 0.7615], ["O", 0.0168, 0.1594, 0.3964], ["O", 0.9642, 0.4925, 0.2976], ["O", 0.9588, 0.9574, 0.8827], ["Hf", 0.0923, 0.088, 0.7889], ["O", 0.2102, 0.1975, 0.6814], ["O", 0.7237, 0.6935, 0.7711], ["Hf", 0.267, 0.655, 0.1532], ["Sc", 0.7936, 0.6817, 0.5939], ["O", 0.1862, 0.7111, 0.2921], ["O", 0.4538, 0.7366, 0.8313], ["Sc", 0.7369, 0.5822, 0.9291], ["O", 0.3541, 0.4904, 0.2028], ["Sc", 0.8183, 0.1761, 0.6777], ["Hf", 0.7176, 0.9915, 0.2323], ["Sc", 0.5968, 0.052, 0.8621], ["O", 0.1654, 0.1256, 0.9473], ["Hf", 0.0921, 0.3871, 0.2059], ["O", 0.9636, 0.5693, 0.6675], ["O", 0.6004, 0.7064, 0.5659], ["O", 0.7679, 0.1185, 0.5239], ["O", 0.2909, 0.0041, 0.1811], ["Hf", 0.8709, 0.6678, 0.2594], ["Hf", 0.9209, 0.8831, 0.0538], ["Sc", 0.9321, 0.981, 0.5061], ["Sc", 0.5369, 0.5722, 0.1985], ["O", 0.1493, 0.4286, 0.7544], ["Hf", 0.3527, 0.8647, 0.7584], ["O", 0.8419, 0.0499, 0.0869], ["O", 0.7869, 0.3326, 0.7445], ["Sc", 0.4988, 0.8416, 0.5063], ["Sc", 0.509, 0.7878, 0.9938], ["Hf", 0.2523, 0.9724, 0.0105], ["Hf", 0.8111, 0.8576, 0.8068], ["O", 0.3656, 0.8662, 0.3909], ["O", 0.4389, 0.7236, 0.1685], ["O", 0.4073, 0.292, 0.8283], ["O", 0.7626, 0.0268, 0.7682], ["O", 0.6244, 0.4025, 0.1358], ["O", 0.4878, 0.4986, 0.3795], ["O", 0.0874, 0.9203, 0.4203], ["O", 0.1773, 0.3547, 0.352], ["O", 0.5504, 0.0344, 0.1617], ["O", 0.1407, 0.5262, 0.0836], ["Sc", 0.1298, 0.0626, 0.2809], ["Hf", 0.1727, 0.6093, 0.6936], ["O", 0.9146, 0.4933, 0.9043], ["O", 0.0002, 0.093, 0.6308], ["Sc", 0.5315, 0.6018, 0.7306], ["O", 0.3479, 0.5532, 0.7075], ["O", 0.614, 0.2014, 0.9497], ["O", 0.7661, 0.347, 0.3835], ["O", 0.0017, 0.3448, 0.5752], ["O", 0.4299, 0.2272, 0.2346], ["O", 0.2663, 0.1185, 0.398], ["O", 0.2065, 0.9485, 0.8215], ["O", 0.0087, 0.7358, 0.1258], ["O", 0.7787, 0.5144, 0.5405], ["O", 0.6031, 0.4927, 0.8569], ["O", 0.7178, 0.1876, 0.2278], ["O", 0.9085, 0.6944, 0.4243], ["O", 0.5283, 0.2687, 0.4541], ["O", 0.6636, 0.8881, 0.9339], ["O", 0.8507, 0.5604, 0.1048], ["O", 0.1454, 0.6165, 0.5157], ["Hf", 0.3254, 0.3666, 0.6998], ["Hf", 0.1984, 0.7832, 0.4421], ["O", 0.8459, 0.002, 0.3464], ["O", 0.2819, 0.7816, 0.6202], ["O", 0.2984, 0.3464, 0.523], ["O", 0.7073, 0.5653, 0.2968], ["Hf", 0.1375, 0.2334, 0.5158], ["O", 0.6039, 0.1713, 0.7043], ["Hf", 0.0011, 0.1643, 0.0418], ["Hf", 0.0131, 0.6194, 0.9828], ["Sc", 0.9747, 0.5186, 0.4887], ["Hf", 0.5813, 0.2245, 0.1211], ["O", 0.8711, 0.8494, 0.6283], ["O", 0.8752, 0.7427, 0.9414], ["O", 0.1274, 0.2149, 0.1601], ["O", 0.5335, 0.4287, 0.6399], ["Hf", 0.6283, 0.439, 0.4746], ["O", 0.9283, 0.3105, 0.1443], ["O", 0.6124, 0.6479, 0.0379], ["Sc", 0.5756, 0.118, 0.5465], ["Sc", 0.8391, 0.1873, 0.3646], ["O", 0.5749, 0.9907, 0.3967]]}, "run_times": ["r²SCAN and HSE06 on the channel's crystal in our DFT code (8 atoms): 26 s on 16 vCPUs (Intel Xeon).", "melt, quench and vibrations of the glass with PET-MAD, 6 runs (98 atoms): 1,134 to 1,281 s each on 4 vCPUs (Intel Xeon).", "r²SCAN relaxation of the glass in our DFT code, 6 runs (98 atoms): 154 to 332 s each on 16 vCPUs (AMD EPYC, Intel Xeon).", "levels of the glass in our DFT code, once with HSE06 and twice with dielectric-dependent PBE0, 6 runs (98 atoms): 350 to 711 s each on 16 vCPUs (AMD EPYC, Intel Xeon).", "melt and quench of the insulator on the channel with PET-MAD, 10 runs (216 atoms): 614 to 1,482 s each on 16 vCPUs (AMD EPYC, Intel Xeon).", "r²SCAN relaxation of the stack in our DFT code, 10 runs (216 atoms): 153 to 453 s each on 16 vCPUs (AMD EPYC, Intel Xeon)."]}